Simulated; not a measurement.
{"formula": "Sr3WO6", "space_group": "C2/m", "property": "Seebeck coefficient against doping and temperature", "of": {"carriers": "electrons"}, "method": {"name": "Boltzmann equation at a constant relaxation time, on r²SCAN's bands with spin–orbit coupling", "program": "The DFT code and BoltzTraP2 26.3.1", "known_error": "In our only tests with gaps over 1 eV in r²SCAN, on three oxides and TiCoSb, whose gaps reach 2.2 eV, it fell short of all 14 measured coefficients, typically by a third."}, "notes": ["BoltzTraP2 interpolated the bands from 178 k-points that symmetry leaves distinct, and misses further points near the edges by about 1 meV.", "Each mass is that of one parabolic band with as many electrons and the same conductivity or Seebeck coefficient.", "The values without an axis are for grains of all orientations side by side. In so low a symmetry the axes are the conductivity's principal ones, which are found anew at each doping and temperature.", "While one sign of carrier conducts, the coefficient depends on how the relaxation time changes with energy, and not on its length. The second set of values has scattering in proportion to the density of states, which in doped crystals missed measurements by more, nearly always falling short, and sometimes had the wrong sign.", "Doping only moves the Fermi level in the static crystal's bands, which is crude at 10²¹ per cm³. Phonon drag and polarons are left out, and whether the crystal can be so doped or so heated isn't calculated.", "The remaining notes are on the crystal's structure and ground state.", "In a wide-gap oxide of Ti, V, Nb, Ta, Mo or W, the gap in r²SCAN is typically 0 to 15% below the measured edge of absorption, by our tests."], "caution": "Some of these results are doubtful; see the notes after them.", "structure": {"cell": {"a": 10.099, "b": 5.902, "c": 5.984, "beta": 123.55}, "sites": [["Sr", "2a", 0, 0, 0], ["Sr", "4i", 0.2445, 0, 0.7233], ["W", "2d", 0, 0.5, 0.5], ["O", "4i", 0.2878, 0, 0.1789], ["O", "8j", 0.0637, 0.2712, 0.3479]], "relaxed_in": "r²SCAN", "starting_structure": "a calculated one from the Alexandria database"}, "values": {"net_doping_per_cm3": [1e+18, 1e+19, 1e+20, 1e+21], "seebeck_coefficient_microvolt_per_K": {"300 K": [-534, -338, -166, -84], "600 K": [-672, -474, -286, -135], "900 K": [-740, -542, -347, -167]}, "seebeck_coefficient_with_scattering_by_density_of_states_microvolt_per_K": {"300 K": [-464, -270, -96, -14], "600 K": [-566, -369, -179, -42], "900 K": [-637, -439, -245, -78]}, "seebeck_coefficient_by_axis_microvolt_per_K": {"best conducting": {"300 K": [-536, -340, -167, -78], "600 K": [-667, -470, -281, -126], "900 K": [-733, -535, -340, -159]}, "second": {"300 K": [-534, -338, -165, -82], "600 K": [-668, -471, -282, -131], "900 K": [-735, -537, -342, -162]}, "third": {"300 K": [-525, -330, -161, -121], "600 K": [-702, -505, -321, -177], "900 K": [-780, -582, -387, -204]}}, "conductivity_over_relaxation_time_1e18_per_ohm_m_s": {"300 K": [0.025, 0.25, 2.3, 19], "600 K": [0.02, 0.2, 2.0, 16], "900 K": [0.016, 0.16, 1.6, 14]}, "conductivity_over_relaxation_time_by_axis_1e18_per_ohm_m_s": {"best conducting": {"300 K": [0.039, 0.39, 3.8, 30], "600 K": [0.033, 0.32, 3.1, 25], "900 K": [0.025, 0.25, 2.4, 20]}, "second": {"300 K": [0.027, 0.27, 2.5, 20], "600 K": [0.022, 0.22, 2.1, 17], "900 K": [0.017, 0.17, 1.6, 14]}, "third": {"300 K": [0.0079, 0.078, 0.7, 6.6], "600 K": [0.0069, 0.069, 0.68, 6.9], "900 K": [0.0065, 0.065, 0.65, 6.3]}}, "fermi_level_above_the_conduction_band_bottom_eV": {"300 K": [-0.09, -0.03, 0.04, 0.18], "600 K": [-0.26, -0.14, -0.01, 0.15], "900 K": [-0.46, -0.28, -0.1, 0.11]}, "conductivity_mass_in_electron_masses": {"300 K": [1.1, 1.1, 1.2, 1.5], "600 K": [1.4, 1.4, 1.4, 1.7], "900 K": [1.7, 1.8, 1.8, 2.1]}, "seebeck_mass_in_electron_masses": {"300 K": [1.4, 1.4, 1.5, 3.0], "600 K": [2.0, 2.0, 2.1, 2.6], "900 K": [2.3, 2.3, 2.3, 2.4]}, "highest_power_factor_over_relaxation_time_1e10_W_per_m_K2_s": {"300 K": 13, "600 K": 30, "900 K": 38}, "doping_at_that_power_factor_per_cm3": {"300 K": 1e+21, "600 K": 9e+20, "900 K": 9e+20}, "seebeck_coefficient_at_that_power_factor_microvolt_per_K": {"300 K": -84, "600 K": -140, "900 K": -172}, "with_a_coefficient_of_at_least_100_microvolt_per_K": {"highest_power_factor_over_relaxation_time_1e10_W_per_m_K2_s": {"300 K": 12}, "doping_at_that_power_factor_per_cm3": {"300 K": 6e+20}, "seebeck_coefficient_at_that_power_factor_microvolt_per_K": {"300 K": -101}}, "gap_of_these_bands_eV": 3.36}, "ground_state": {"method": "r²SCAN", "program": "dft", "energy_above_hull_meV_per_atom": 25, "magnetic_order": "none"}, "notes_on_the_results": {"notes": ["The bands have a gap of 3.36 eV, against a gap of 3.39 eV without spin–orbit coupling.", "Within 0.3 eV of their bottom, the conduction bands have minima at the zone-boundary point k = (1, 0, 0) (one valley), at Γ (one valley, 0.14 eV higher) and at the zone-boundary point k = (0.5, 0.5, −0.5) (2 valleys, 0.15 eV higher). Here k is in the reciprocal axes of the conventional cell. Valleys with a barrier of under 15 meV between them count as one.", "The highest power factor is sought among the dopings of 10¹⁷ to 10²¹ per cm³ that give the coefficient the carriers' own sign, and leave the Fermi level within 0.5 eV of the gap. At 300 K it is still rising at one of those limits. At 300 K its coefficient is under 100 μV/K in size, so the carriers' own conduction of heat would leave a poor thermoelectric.", "The remaining notes are on the crystal's structure and ground state.", "The crystal lies 25 meV per atom above another structure of this formula, one from the Materials Project in space group P1."]}, "run_times": {"this_property": ["r²SCAN+SOC single point with band energies, 2 runs (10 atoms, 4×4×4 k-mesh): 18 s (bands at 88 k-points) and 23 s (bands at 130 k-points) on 16 vCPUs (AMD EPYC).", "BoltzTraP2, band interpolation and Boltzmann transport (10 atoms, 12 bands, 178 irreducible k-points): 5 s on 4 vCPUs (AMD EPYC).", "BoltzTraP2, band interpolation and search for valleys (10 atoms, 12 bands, 178 irreducible k-points): 2 s on 4 vCPUs (AMD EPYC).", "Together these used 11 vCPU-minutes."]}}